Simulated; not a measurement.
{"film": "hydrogenated amorphous carbon (a-C:H) with 36% H", "guest": "Pt", "charge": "0", "method": "Plane-wave PAW DFT in our DFT code, at Γ, in fixed periodic cells with one added atom of the guest. Many starts were proposed by a learned potential, and r²SCAN found every structure here, with a cutoff of 330 eV, coarse grids and a held total spin. Energies are single points at those structures, with a free spin and the program's search for lower electronic states, in r²SCAN, r²SCAN+rVV10 and PBEsol at 570 eV, and in HSE06 and DD-PBE0 at 510 eV. (The cutoffs are smooth, and the program's warnings quote their upper ends, 10% higher.) Another method may prefer another site, spin or path than r²SCAN's. DD-PBE0 is PBE0 with 1/ε∞ of exact exchange, here 0.27. A full shell with a wide gap was tested for a magnetic state only in r²SCAN. There is no spin–orbit coupling, and no thermal or zero-point term. A cell's highest filled and lowest empty Kohn–Sham levels are given where they lie at the guest, shifted for its images, which can put them outside the gap.", "cells": "The film is modelled by 5 periodic cells, with no surface, which were chosen from 12 for a low energy and a wide gap. Each was built from chosen groups, with no dangling bond, by Wooten, Winer and Weaire's bond switching on our own rough springs, at a chosen 1.75 g/cm³, so its chemistry is assumed, and a deposited film has more defects. The learned potential PET-MAD-S 1.6 then relaxed each, with or without a brief anneal, and kept whichever of 20 or more local disturbances lowered it, and r²SCAN+rVV10 relaxed it to zero stress. This record uses 2 of them.", "check_against_measurements": "This film and charge haven't been checked. In the method's main check, which it missed, singly charged ions' barriers in SiO₂ and As₂Se₃ were about a quarter too low. Six looser comparisons were from 56% too low to 31% too high, and four disputed or doubtful measurements were missed by factors of 2 to 9.", "known_errors": "Cells' barriers scatter by a median 21% of their mean. A missed chain leaves a barrier too high, and a missed site too low. Searched twice as hard from another seed, 11 barriers under 2.8 eV moved by a mean of 7% (37% at worst). Higher ones are usually too high: 11 moved by a mean of 12% (39% at worst), mostly downwards. The RPA, at r²SCAN's structures, differed from 113 full shells' barriers by a mean of 4%, and VASP's r²SCAN from 14 barriers by 1%. In cells four times as large, 9 barriers at charge +1 moved by a mean of 1.4%, and 3 other saddles weren't found again. Real films have rarer and deeper traps, and other defects, than a few small cells do.", "film_alone": {"atoms_in_a_cell": {"C": 96, "H": 54}, "density_g_per_cm3": 1.75, "r²SCAN_permittivity_at_Γ_as_a_median_of_three_cells": {"static": 3.82, "optical": 3.73}, "gap_at_Γ_eV": {"r²SCAN": 2.42, "r²SCAN+rVV10": 2.41, "PBEsol": 2.22, "HSE06": 3.15, "DD-PBE0": 4.03}}, "definitions": "A cell's barrier is the highest top on the lowest chain of hops found that takes the guest from its lowest site to a site at least 10 Å away, and counts from the lowest site. The search, in r²SCAN, pulled the guest from the low sites in many directions, ran elastic bands between some of them, converged the saddles that mattered, and relaxed to both sides of each. The other methods were run only at the first site and r²SCAN's one or two highest tops, so they can miss their own highest. It's that atom's own barrier, with no field and no other defect. The charge is the whole cell's, and the barrier has no correction for its images. The film's strain energy is that of its atoms as they stand, with the guest taken away, over the untouched film. Its lasting change compares the last site with the first, each emptied and relaxed. Two of the film's atoms count as bonded up to 0.33 Å over their covalent radii's sum, unless both are Si, Ge, B or P and they share two or more N, O or C neighbours. A bond is listed as broken or made only if their distance also changes by over 0.5 Å, and a metal's contacts with metals, Si or Ge aren't listed.", "this_charge's_mean_energy_over_the_stablest_at_mid-gap_eV": {"r²SCAN": 0.0, "HSE06": 0.0}, "mean_barrier_eV": {"r²SCAN": 2.82, "r²SCAN+rVV10": 2.84, "PBEsol": 2.81, "HSE06": 2.81, "DD-PBE0": 2.81}, "methods_spread_percent_of_r²SCAN's": 1, "methods_agree_on_the_cells'_order": true, "rates": {"about": "log₁₀ of the rate a second of such a move, from each method's mean barrier, with an assumed prefactor of 10¹³ a second, no field, and the film and the charge unchanged. An error of 0.2 eV is 1.5 powers of ten at 400 °C.", "100 °C": {"r²SCAN": -25.1, "r²SCAN+rVV10": -25.4, "PBEsol": -25.0, "HSE06": -25.0, "DD-PBE0": -25.0, "r²SCAN's_slowest_and_fastest_cells": [-26.2, -23.9]}, "400 °C": {"r²SCAN": -8.1, "r²SCAN+rVV10": -8.3, "PBEsol": -8.0, "HSE06": -8.0, "DD-PBE0": -8.0, "r²SCAN's_slowest_and_fastest_cells": [-8.7, -7.5]}}, "by_cell": {"cell 1": {"search": "8 paths that a learned potential proposed, 203 pulls and 10 bands met 83 sites and 23 converged saddles, in 8,098 force calls, of which the last 4,139 gained little or nothing.", "barrier_eV": {"r²SCAN": 2.74, "r²SCAN+rVV10": 2.72, "PBEsol": 2.53, "HSE06": 2.76, "DD-PBE0": 2.77}, "r²SCAN": {"lowest_site": {"film's_bonds_changed": "none", "neighbours_Å": "C 2.02, C 2.08, C 2.11, C 2.15", "guest's_Bader_charge_e": 0.13, "cell's_moment_μB": 0, "film's_strain_energy_eV": 0.87, "atoms_within_3.6_Å_of_the_guest_xyz": "C 0.19 -1.88 0.71; C 1.04 -0.85 -1.59; C 0.43 0.37 -2.03; C -0.65 -1.21 1.66; H 0.82 2.31 0.46; H 1.22 -2.04 1.04; H -1.72 -1.40 1.59; H 1.07 1.21 -2.25; C 0.18 -2.08 -1.88; C -0.21 -2.80 -0.47; H -1.72 2.33 0.18; C -0.76 0.10 -2.96; C 2.52 -1.04 -1.39; H 0.97 -0.62 2.84; H 2.67 -1.52 -0.42; C -0.10 -0.84 3.01; H 3.01 -0.07 -1.32; H -2.28 0.38 2.35; C -2.78 -0.33 -1.73; C -0.99 -1.47 -2.80; C -2.10 0.65 -2.55; C -2.26 -1.56 -1.99; C 0.69 3.17 1.15; H 0.32 2.75 2.09; H -0.11 1.29 3.32"}, "highest_top": {"distance_from_the_lowest_site_Å": 2.9, "film's_bonds_changed_since_then": "none", "neighbours_Å": "H 1.71, H 2.03, C 2.46, C 2.56", "guest's_Bader_charge_e": 0.01, "cell's_moment_μB": 0, "highest_filled_level": {"over_the_film's_valence_edge_eV": 0.86, "share_on_the_guest": 0.51}, "film's_strain_energy_eV": 0.67, "atoms_within_3.6_Å_of_the_guest_xyz": "H 0.88 -0.76 1.25; H -1.75 0.55 -0.86; C 1.94 -0.24 1.03; H 0.29 1.50 1.72; C -1.20 1.27 -1.53; H -1.64 0.53 1.74; C 0.94 -2.02 -1.06; C 0.00 -1.64 -1.96; C -0.17 0.81 -2.42; C 0.34 -0.42 -2.70; H -0.73 2.61 0.71; C 2.76 -0.72 0.07; H -0.49 -1.18 2.70; H 0.76 -2.89 -0.46; C 2.40 -1.60 -1.12; H -2.81 -1.34 -0.30; H 1.04 -2.57 1.72; C 0.45 1.85 2.75; C -1.60 2.57 -1.58; C 2.50 0.30 2.33; C -1.95 1.19 2.57"}, "hops": [{"top_eV": 2.74, "neighbours_at_the_top_Å": "H 1.71, H 2.03, C 2.46, C 2.56", "next_site_eV": 1.57, "neighbours_there_Å": "C 2.06, C 2.07, H 2.08", "guest_moves_Å": 4.0, "film's_largest_move_Å": 0.4, "lesser_sites_passed": 1}, {"top_eV": 2.19, "neighbours_at_the_top_Å": "H 1.64, C 2.06, H 2.26, C 2.29", "next_site_eV": 1.34, "neighbours_there_Å": "H 1.54, H 1.81, C 2.04, C 2.25", "guest_moves_Å": 2.1, "film's_largest_move_Å": 1.4, "lesser_sites_passed": 1}, {"top_eV": 2.68, "neighbours_at_the_top_Å": "H 1.83, C 2.02, C 2.23", "next_site_eV": 0.88, "neighbours_there_Å": "C 2.03, C 2.06, H 2.21", "guest_moves_Å": 4.6, "film's_largest_move_Å": 1.4, "lesser_sites_passed": 1}, {"top_eV": 2.19, "neighbours_at_the_top_Å": "H 1.96, C 2.05, H 2.12", "next_site_eV": 1.7, "neighbours_there_Å": "H 1.53, H 1.96, C 2.00", "guest_moves_Å": 1.8, "film's_largest_move_Å": 1.2, "lesser_sites_passed": 1}, {"top_eV": 2.28, "neighbours_at_the_top_Å": "H 1.50, C 1.94, H 2.26", "next_site_eV": 1.58, "neighbours_there_Å": "H 1.53, H 1.80, C 1.97, H 2.02", "guest_moves_Å": 1.8, "film's_largest_move_Å": 1.1, "lesser_sites_passed": 1}, {"top_eV": 2.11, "neighbours_at_the_top_Å": "H 1.53, C 1.90, H 2.10", "next_site_eV": 2.1, "neighbours_there_Å": "H 1.54, C 1.90, H 2.14", "guest_moves_Å": 1.3, "film's_largest_move_Å": 0.6}], "film's_bonds_changed_at_the_end": {"broken": {"C–H": 1}}, "lasting_change_in_the_film_eV": 0.0}}, "cell 2": {"search": "12 paths that a learned potential proposed, 189 pulls and 17 bands met 112 sites and 33 converged saddles, in 9,766 force calls, of which the last 4,902 gained little or nothing.", "barrier_eV": {"r²SCAN": 2.9, "r²SCAN+rVV10": 2.96, "PBEsol": 3.08, "HSE06": 2.86, "DD-PBE0": 2.86}, "r²SCAN": {"lowest_site": {"film's_bonds_changed": "none", "neighbours_Å": "H 1.98, C 2.10, C 2.14, C 2.16, C 2.21, C 2.69", "guest's_Bader_charge_e": 0.16, "cell's_moment_μB": 0, "film's_strain_energy_eV": 0.77, "atoms_within_3.6_Å_of_the_guest_xyz": "H -1.00 -0.76 1.54; C 0.73 1.19 -1.57; C 1.10 -1.74 0.56; C 0.85 1.95 -0.35; C -0.06 -2.20 -0.13; H -2.30 -0.56 -0.57; C 2.51 -0.27 -0.91; C 1.80 0.27 -2.08; C -1.20 -1.79 1.94; C 2.86 0.64 0.02; C 2.33 -1.78 -0.40; C 0.40 -2.59 -1.46; H -0.88 -0.34 -2.86; C -1.18 -2.72 0.75; C 2.30 2.05 0.18; C -0.27 1.71 -2.57; C -1.49 2.68 -0.68; C -0.11 3.14 -0.24; H -0.01 2.64 1.79; C 1.28 -2.20 2.01; C -1.57 2.13 -1.89; C -2.83 -1.49 -0.78; H -3.07 0.13 1.40; C 1.74 -2.54 -1.57; C 3.25 0.19 1.29; C -0.02 -2.07 2.87; H -2.12 0.32 2.82; C -0.80 0.58 -3.45"}, "highest_top": {"distance_from_the_lowest_site_Å": 6.4, "film's_bonds_changed_since_then": "none", "neighbours_Å": "H 1.84, H 2.12, H 2.19", "guest's_Bader_charge_e": -0.07, "cell's_moment_μB": 0, "film's_strain_energy_eV": 0.5, "atoms_within_3.6_Å_of_the_guest_xyz": "H 1.81 -0.27 -0.12; H -0.16 -0.84 1.94; H -1.95 -0.84 -0.53; C 1.97 -1.11 0.67; H 0.20 0.03 -2.54; C -2.72 -0.05 -0.47; H 0.99 -2.51 -0.58; C 1.42 -2.48 0.42; H 2.55 1.45 0.25; H 2.26 0.05 -1.92; H -0.62 -2.80 0.90; C 0.06 -1.75 2.54; C -2.39 -0.22 1.97; H 0.85 2.20 -2.12; C 0.32 -2.81 1.45; C -3.06 0.36 0.80; H -1.18 -1.05 -2.87; C 2.94 -0.99 1.60; C 0.21 0.63 -3.47; H -2.56 -2.49 0.29"}, "hops": [{"top_eV": 2.02, "neighbours_at_the_top_Å": "C 2.06, H 2.14, C 2.20, C 2.23", "next_site_eV": 1.15, "neighbours_there_Å": "H 1.58, C 2.10, C 2.18, C 2.32", "guest_moves_Å": 4.1, "film's_largest_move_Å": 1.8, "lesser_sites_passed": 3}, {"top_eV": 2.9, "neighbours_at_the_top_Å": "H 1.84, H 2.12, H 2.19", "next_site_eV": 0.43, "neighbours_there_Å": "H 1.94, C 2.01, C 2.11", "guest_moves_Å": 4.3, "film's_largest_move_Å": 1.8, "lesser_sites_passed": 6}, {"top_eV": 1.86, "neighbours_at_the_top_Å": "H 1.53, H 1.56, C 1.99, C 2.61", "next_site_eV": 0.94, "neighbours_there_Å": "H 1.53, H 1.83, C 2.06, C 2.69", "guest_moves_Å": 3.1, "film's_largest_move_Å": 1.7, "lesser_sites_passed": 2}, {"top_eV": 2.58, "neighbours_at_the_top_Å": "H 1.67, H 1.69, H 2.12, C 2.48", "next_site_eV": 1.49, "neighbours_there_Å": "H 2.06, C 2.06, C 2.06, H 2.12", "guest_moves_Å": 3.3, "film's_largest_move_Å": 1.7, "lesser_sites_passed": 3}, {"top_eV": 2.64, "neighbours_at_the_top_Å": "H 1.62, C 2.17, C 2.20", "next_site_eV": 0.43, "neighbours_there_Å": "H 1.94, C 2.01, C 2.11", "guest_moves_Å": 4.5, "film's_largest_move_Å": 0.5, "lesser_sites_passed": 3}, {"top_eV": 1.21, "neighbours_at_the_top_Å": "H 1.65, C 2.01, C 2.12, C 2.23", "next_site_eV": 0.91, "neighbours_there_Å": "H 1.56, C 1.98, C 2.26", "guest_moves_Å": 1.2, "film's_largest_move_Å": 1.8}], "film's_bonds_changed_at_the_end": {"broken": {"C–H": 1}}, "lasting_change_in_the_film_eV": 0.0}}}, "run_times": ["further relaxations at one charge, in r²SCAN at the searches' cutoff, in our DFT code, 2 runs (151 atoms): 82 to 101 s each on one H100.", "a stretch of the search for hops, in r²SCAN at the searches' cutoff, in our DFT code, 4 runs (151 atoms): 252 to 419 s each on one H100.", "searches for saddles and their ends with a learned potential, and not DFT, 4 runs (151 atoms): 441 to 557 s each on one shared H100.", "saddles from proposed paths, in r²SCAN at the searches' cutoff, in our DFT code, 2 runs (151 atoms): 92 to 146 s each on one H100.", "bands that could complete a lower chain, in r²SCAN at the searches' cutoff, in our DFT code, 2 runs (151 atoms): 101 to 104 s each on one H100.", "single points in r²SCAN, with the search for lower states, in our DFT code, 6 runs (150 to 151 atoms): 118 to 484 s each on 8 vCPUs (AMD EPYC 9755).", "single points in r²SCAN, then r²SCAN+rVV10, then PBEsol, with the search for lower states, in our DFT code, 5 runs (151 atoms): 147 to 197 s each on 8 vCPUs (AMD EPYC 9755).", "single points in HSE06, then DD-PBE0, with the search for lower states, in our DFT code, 5 runs (151 atoms): 28 to 48 s each on one H100.", "relaxations of the film with the guest taken out, in r²SCAN at the searches' cutoff, in our DFT code, 2 runs (150 atoms): 146 to 182 s each on 4 vCPUs (AMD EPYC 9755)."]}